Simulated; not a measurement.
{"formula": "IrCuIn2", "space_group": "Amm2", "property": "Mössbauer parameters", "of": {"nucleus": "193Ir"}, "method": {"name": "r²SCAN", "program": "dft", "known_error": "These runs use's own PAW data, which differ from the ground state's."}, "notes": ["Spin–orbit coupling is left out, which can move the gradients at and beside Ir and In. In our tests it moved some heavy elements' by next to nothing, and Bi's in Bi₂Se₃ by over half."], "structure": {"cell": {"a": 4.276, "b": 3.185, "c": 10.168}, "sites": [["Ir", "2a", 0, 0, 0], ["Cu", "2b", 0.5, 0, 0.1505], ["In", "2a", 0, 0, 0.7268], ["In", "2b", 0.5, 0, 0.4209]], "relaxed_in": "r²SCAN", "starting_structure": "a calculated one from the Alexandria database"}, "values": {"sites": {"Ir": {"isomer_shift_mm_per_s": -0.94, "quadrupole_splitting_mm_per_s": 1.91, "Vzz_1e21_V_per_m2": 12.3, "asymmetry": 0.09, "Vzz_axis": "along b"}}}, "ground_state": {"method": "r²SCAN", "program": "dft", "energy_above_hull_meV_per_atom": 121, "magnetic_order": "none"}, "notes_on_the_results": {"notes": ["The parameters are for atoms at rest. Velocities are for the γ ray of 73 keV. The splitting has the sign of eQVzz, for the ground level's tabulated quadrupole moment Q of +751 mb (Stone, IAEA, INDC(NDS)-0833, 2021).", "By Löwdin's projections in the DFT code, Ir's d orbitals hold 8.24 electrons, and dxy + dx²−y² − (dxz + dyz)/2 − dz² is +0.11, with z along the axis of Vzz. These counts move charge from anions to cations, so they compare only between sites with like neighbours, and to about 0.03 electron. A positive imbalance makes Vzz more positive, but uneven p orbitals, which aren't counted, often outweigh it.", "The isomer shift is against Ir metal, from the density at the nucleus by a straight line that is fitted to the measured shifts of 7 sites. So few sites make the known error itself unsure, and five of them are complex ions, which we calculated in salts of our own choice."]}, "run_times": {"this_property": ["r²SCAN single point with electric field gradients (4 atoms, 14,592 k-points): 2.7 min on 4 vCPUs (Intel Xeon).", "r²SCAN single point with electric field gradients on a coarser k-mesh as a check (4 atoms, 5,832 k-points): 1.8 min on 4 vCPUs (Intel Xeon).", "r²SCAN single point (4 atoms, 2,940 k-points): 52 s on 4 vCPUs (AMD EPYC).", "Together these used 21 vCPU-minutes."]}}